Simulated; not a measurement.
{"property": "capture of carriers at a defect's level", "host": "wurtzite ZnO", "formula": "ZnO", "space_group": "P6_3mc", "defect": "Au on a site of Zn", "symbol": "Au_Zn", "level": "(0/-1)", "series": ["Capture at the levels of Au_Zn in wurtzite ZnO", "Capture at the (0/-1) level of Au_Zn in wurtzite ZnO, alone and with a neighbouring defect", "Capture at the (0/-1) level of defects on a site of Zn in wurtzite ZnO", "Capture at the (0/-1) level of Au on a cation's site, in several hosts"], "method": "Every value is calculated by DFT, and not measured, in our plane-wave PAW DFT code. Each is under its method's name: the screened hybrid HSE06; DD-r²SCAN, which is r²SCAN with a share of 1/ε∞ = 0.229 of unscreened exact exchange; the middle-range hybrid HISS; or plain r²SCAN, whose gap is too narrow. The cell has 140 sites, on r²SCAN's lattice, with one mean-value k-point and smooth cutoffs centred on 510 eV (HSE06 and HISS) and 540 eV (DD-r²SCAN and r²SCAN). Each charge's start came from a search of many sites, shapes and spins in r²SCAN and HSE06. HSE06 relaxed those starts. To find two states that a downhill path joins, one charge's structure is then given the other charge and relaxed. Each method relaxed both states at those spins, and followed each along the line through the minima, with closed shells kept unpolarised. Lower electronic states were searched for at both minima's structures, and not at the other points. The points take a looser SCF tolerance than the default, which moved a test's energy by under 0.2 meV. Where the carrier leaves its orbital on the defect, the difference of the two curves is extended as a straight line. Levels have Kumagai and Oba's correction (Phys. Rev. B 89, 195205), and count from that method's own band edges. The ions beyond the cell are added, as a second vibration that a point charge displaces, to the relaxation energies, Huang–Rhys factors, light, barriers and cross-sections. Cross-sections follow Alkauskas, Yan and Van de Walle (Phys. Rev. B 90, 075202), on each method's anharmonic curves. All take HSE06's electron–phonon coupling with the bands within 26 meV of the edge, uncorrected for the cell's charge, and a point charge's Sommerfeld factor at HSE06's harmonic mean mass. That analysis is by our own code. There is no spin–orbit coupling, dispersion term, vibrational entropy or narrowing of the gap by vibrations.", "lab_check": {"result": "This kind missed most of the marks that were set before it was compared with measurements. Only its levels passed. The figures are HSE06's, mostly for Si, Ge and GaN, and no gate oxide or silicon nitride was checked.", "levels": "Passed in HSE06 and DD-r²SCAN, and missed in the other two. 55 of 57 were found, and missed by 0.13 eV on average (10% of the gap), and by up to 0.67. DD-r²SCAN's missed by 0.13, HISS's by 0.18 and r²SCAN's by 0.28. Differences within a host missed by 0.14 eV, which is 90% of their mean size, though those over 0.2 eV had the right sign in 93% of pairs. The only three in oxides (Ga₂O₃ and ZnO) were all about 0.4 eV too shallow (34 to 71% of their depth). HSE06's gaps of GaN and AlN are 8% too narrow, and the other hybrids' 5 to 16% too wide. Oxides' gaps may be further off.", "relaxation_energies": "Missed. 20 were too large by 0.17 eV on average (53% of the measured mean), as an offset and not a factor, and the other hybrids' were larger still. In GaN about 0.07 eV of that comes from how the measured ones are defined. Changes within a host were good to 28%, and those over 0.1 eV had the right sign in 96% of pairs. Ten phonon energies were 37% too low, largely as they leave out the ions beyond the cell.", "light": "Missed. All 16 energies were too low, by 0.45 eV on average (17%; DD-r²SCAN's missed by 12% and HISS's by 11%) and by up to 1.3 in ZnO, though changes over 0.2 eV within a host all had the right sign. Ten widths in GaN were within 11% on average, but their order was unreliable.", "cross_sections": "Missed badly. 30 of 44 got a value. The 16 that release under three times their relaxation energy were off by a median factor of 10, and by up to 10⁵. The other 14 were off by a median factor of about 6,000, and by up to 10¹⁰ or more, nearly all too low, as were all 7 at attractive centres.", "barriers": "Missed. The cross-sections' own had a value for only 11, which missed by 0.02 eV on average, or as much as their size. Of the 16 classical barriers on the curves, 8 were under 0.1 eV, and the rest were 0.12 to 2.3 eV. So a high barrier or a small cross-section here doesn't show that the real capture is slow."}, "known_error": "A random sample, of 69 levels of 25 defects, was repeated in HSE06 in a cell about twice as large, at one k-point. In gaps over 2 eV the levels moved by 0.3% of the gap on average, the relaxation energies by 1.5% of their mean and the barriers by 5% of theirs. In narrower gaps those were 1.3%, 7% and 27%, the last mostly in a few cases. Cross-sections typically moved under twofold, but at worst by over 10⁵ (in Ge). By the later, fuller set of those repeats, about one in nine distances between the minima, and one in seven Huang–Rhys factors, moved by 10% or more. Searching 26 crossings in all coordinates changed their barriers by about 20% of their mean, and lowered 5 by over 0.1 eV. In a small cell, VASP's HSE06 repeated 172 sums of the two relaxation energies to 0.3% of their mean in the wider gaps, and to 0.5% in the narrower. In one more it ended in another electronic state, and was 55% higher. A barrier that rests on an extended curve is rough. Searching 47 defects again, with three times the random moves, found a state that was over 0.1 eV lower at 5 of their 154 stable charges (3%), all in oxides.", "definitions": "Q is the mass-weighted distance along the straight line from the higher charge's minimum (x = 0) to the lower's (x = 1). A charge's relaxation energy is its energy at the other's structure above its own minimum. Its phonon energy is from the cell's curvature along Q about that minimum, and its Huang–Rhys factor counts the phonons in its relaxation. A barrier on the curves is the least classical energy at which the two states meet, with the carrier at its band's edge. Tunnelling or a crossing off the line can make a real activation energy far lower, and a repulsive centre's field adds to it. Marcus's is (released − λ)²/4λ, for the mean relaxation energy λ, where the two are within twofold. A capture is inverted if it releases more than the final charge's relaxation energy. Light's energies are vertical ones, between the level and that band's edge. They're given where they lie in the gap and both charges keep the carrier on the defect, and don't show that it glows. A width is at half height, for a Gaussian. It takes one vibration along the line for all those in the cell, and so is narrower than they would give wherever soft and stiff ones both take part. A cross-section is for direct capture by many phonons alone, into one final structure, and is the coefficient over √(3kT/m), with the density-of-states mass. It leaves out capture through excited or hydrogen-like states, other vibrations, Auger capture and light, so a real one can be far larger. The carrier is taken to be in its band, though many oxides trap holes by themselves. A host's atom between the sites, with an empty site beside it, has sometimes just swung aside by about 1 Å, with its bonds whole. A small v is a vacancy.", "band_gap_eV": {"HSE06": 2.54, "DD-r²SCAN": 3.35, "HISS": 3.46, "r²SCAN": 1.26}, "level_above_valence_band_eV": {"HSE06": 1.55, "DD-r²SCAN": 1.93, "HISS": 2.04, "r²SCAN": 0.74}, "distance_between_the_minima_u½Å": {"HSE06": 3.88, "DD-r²SCAN": 4.32, "HISS": 4.6, "r²SCAN": 3.06}, "longest_move_of_an_atom_Å": {"HSE06": 0.26, "DD-r²SCAN": 0.29, "HISS": 0.3, "r²SCAN": 0.21}, "part_of_each_relaxation_energy_from_ions_beyond_the_cell_eV": 0.21, "states": [{"charge": 0, "net_spin_μB": 1, "structure_in_HSE06": "One Au lies 0.57 Å from a 4-fold site of Zn, with 4 O at 2.04 to 2.54 Å.", "relaxation_energy_eV": {"HSE06": 0.77, "DD-r²SCAN": 0.85, "HISS": 0.99, "r²SCAN": 0.52}, "phonon_energy_meV": {"HSE06": 22, "DD-r²SCAN": 22, "HISS": 23, "r²SCAN": 19}, "Huang_Rhys_factor": {"HSE06": 29.0, "DD-r²SCAN": 32.0, "HISS": 37.0, "r²SCAN": 20.0}}, {"charge": -1, "net_spin_μB": 0, "structure_in_HSE06": "One Au lies 0.78 Å from a 4-fold site of Zn, with 2 O at 2.04 Å and 2 Zn at 2.75 to 2.76 Å.", "relaxation_energy_eV": {"HSE06": 0.9, "DD-r²SCAN": 1.0, "HISS": 1.1, "r²SCAN": 0.63}, "phonon_energy_meV": {"HSE06": 18, "DD-r²SCAN": 17, "HISS": 17, "r²SCAN": 18}, "Huang_Rhys_factor": {"HSE06": 41.0, "DD-r²SCAN": 50.0, "HISS": 55.0, "r²SCAN": 26.0}}], "electron_capture": {"reaction": "Au_Zn(0) + e⁻ → Au_Zn(-1)", "centre": "neutral", "energy_released_eV": {"HSE06": 0.99, "DD-r²SCAN": 1.42, "HISS": 1.42, "r²SCAN": 0.52}, "barrier_on_the_curves_eV": {"HSE06": 0.0, "DD-r²SCAN": 0.05, "HISS": 0.03, "r²SCAN": 0.0}, "Marcus's_barrier_eV": {"HSE06": 0.01, "DD-r²SCAN": 0.07, "HISS": 0.03, "r²SCAN": 0.0}, "emitted_light_eV": {"HSE06": 0.09, "DD-r²SCAN": 0.42, "HISS": 0.32}, "absorbed_light_that_frees_the_carrier_eV": {"HSE06": 1.76, "DD-r²SCAN": 2.27, "HISS": 2.4, "r²SCAN": 1.04}, "direct_multiphonon_cross_section_at_300_K_cm²": {"HSE06": 2e-14, "DD-r²SCAN": 6.8e-15, "HISS": 1.3e-14, "r²SCAN": 1.2e-14}, "its_range_among_the_hybrids_in_decades": 0.5, "in_HSE06": {"coupling_eV_per_u½Å": 0.035, "coupling_taken_at": "Au_Zn(-1)", "Sommerfeld_factor_at_300_K": 1.0, "coefficient_at_300_K_cm³_per_s": 4.7e-07, "cross_section_cm²": {"150 K": 3.2e-14, "450 K": 1.4e-14}, "its_activation_energy_near_300_K_eV": -0.02}}, "hole_capture": {"reaction": "Au_Zn(-1) + h⁺ → Au_Zn(0)", "centre": "attractive", "energy_released_eV": {"HSE06": 1.55, "DD-r²SCAN": 1.93, "HISS": 2.04, "r²SCAN": 0.74}, "barrier_rests_on_an_extended_curve_in": "HSE06, DD-r²SCAN, HISS and r²SCAN", "barrier_on_the_curves_eV": {"r²SCAN": 0.03}, "Marcus's_barrier_eV": {"HSE06": 0.16, "DD-r²SCAN": 0.27, "HISS": 0.24, "r²SCAN": 0.01}, "emitted_light_eV": {"HSE06": 0.79, "DD-r²SCAN": 1.08, "HISS": 1.06, "r²SCAN": 0.22}, "its_width_at_0_K_eV": {"HSE06": 0.35, "DD-r²SCAN": 0.35, "HISS": 0.36}, "absorbed_light_that_frees_the_carrier_eV": {"HSE06": 2.45, "DD-r²SCAN": 2.93, "HISS": 3.14}, "doubts_on_the_cross_section": "With the coupling at Au_Zn(-1) instead, HSE06 gives 2e-18 cm². An attractive centre often captures much faster through its hydrogen-like states. A value over 2.5e-14 cm² passes what s-wave scattering allows at 300 K, so it only shows that the capture is very fast.", "direct_multiphonon_cross_section_at_300_K_cm²": {"HSE06": 2.9e-16, "DD-r²SCAN": 1.2e-18, "HISS": 6.4e-18, "r²SCAN": 1.1e-13}, "its_range_among_the_hybrids_in_decades": 2.4, "in_HSE06": {"coupling_eV_per_u½Å": 0.019, "coupling_taken_at": "Au_Zn(0)", "Sommerfeld_factor_at_300_K": 15.0, "coefficient_at_300_K_cm³_per_s": 2.6e-09, "cross_section_cm²": {"150 K": 1.2e-16, "450 K": 7.6e-16}, "its_activation_energy_near_300_K_eV": 0.05}}, "agreement_between_methods": {"the_level_lies": {"in the gap's upper half": "HSE06, DD-r²SCAN, HISS and r²SCAN"}, "the_lower_barrier_on_the_curves_is": {"the electron's": "HSE06, DD-r²SCAN and HISS", "neither, within 0.05 eV or both too high": "r²SCAN"}, "the_electron's_capture_is": {"inverted": "HSE06, DD-r²SCAN and HISS", "not inverted": "r²SCAN"}, "the_hole's_capture_is": {"inverted": "HSE06, DD-r²SCAN, HISS and r²SCAN"}, "range_of_λ_among_the_hybrids_as_percent_of_its_mean": 22}, "atoms_in_HSE06": {"orbital_that_takes_the_carrier": "By Löwdin's projections at x = 0.5 and one k-point, which can make like atoms differ, it has 42% on Au1 (mostly d), 19% on O3 (mostly p), 7% on O1 (mostly p), 7% on O2 (mostly p) and 7% on O4 (mostly p), and 2% on the half of the atoms that is furthest from the defect.", "bonds_and_near_distances_that_change_most_Å_from_0_to_-1": ["O3–Au1 2.245 → 2.700", "Zn1–Au1 2.882 → 2.747", "Zn2–Au1 2.883 → 2.757", "O3–Zn5 1.981 → 1.898", "Zn4–O3 1.974 → 1.902", "Zn3–O3 1.973 → 1.902"], "columns": "atom | place at x = 0, in Å from the defect's middle | move to x = 1, in Å | moments at x = 0 and 1, in μB | Bader charges likewise", "nearest_atoms": ["Au1 | 0.00 0.00 0.00 | 0.13 0.07 -0.16 | 0.48 0.00 | 0.77 0.39", "O1 | -0.57 1.91 -0.42 | 0.01 0.06 -0.03 | 0.08 0.00 | -1.17 -1.20", "O2 | 1.37 -1.45 -0.42 | 0.05 -0.03 -0.04 | 0.08 0.00 | -1.17 -1.20", "O3 | -0.40 -0.23 2.20 | -0.06 -0.03 0.26 | 0.21 0.00 | -1.16 -1.29", "O4 | -2.16 -1.25 -0.46 | -0.04 -0.03 -0.01 | 0.02 0.00 | -1.27 -1.29", "Zn1 | 2.86 -0.27 0.23 | -0.03 0.03 0.01 | 0.00 0.00 | 1.31 1.30", "Zn2 | 1.20 2.61 0.23 | 0.01 -0.03 0.01 | 0.00 0.00 | 1.31 1.30", "O5 | -0.43 -0.25 -2.99 | -0.04 -0.02 -0.11 | 0.03 0.00 | -1.29 -1.30", "Zn3 | 1.19 -1.22 2.81 | -0.04 0.01 0.00 | 0.00 0.00 | 1.31 1.31", "Zn4 | -0.46 1.65 2.82 | 0.00 -0.04 0.00 | 0.00 0.00 | 1.31 1.31", "Zn5 | -2.05 -1.18 2.75 | -0.02 -0.01 0.05 | 0.01 0.00 | 1.32 1.31"]}, "curves_in_HSE06": {"columns": "x | Q in u½Å | the cell's energy in eV above its own minimum, of Au_Zn(0) | of Au_Zn(-1). Brackets mark a point that the curve leaves out, as one charge's electrons are changing their state there or before it, and a dash one that wasn't obtained.", "points": ["-1.20 | -4.65 | 2.677 | –", "-0.97 | -3.77 | 1.469 | (3.592)", "-0.72 | -2.78 | 0.662 | 2.492", "-0.45 | -1.75 | 0.217 | 1.636", "0.00 | 0.00 | 0.000 | 0.689", "0.25 | 0.97 | 0.046 | 0.367", "0.50 | 1.94 | 0.165 | 0.156", "0.75 | 2.91 | 0.339 | 0.037", "1.00 | 3.88 | 0.558 | 0.000", "1.48 | 5.73 | 1.074 | 0.126", "2.05 | 7.96 | (1.826) | 0.585", "2.65 | 10.28 | – | 1.396", "3.27 | 12.68 | – | 2.615"]}, "host_crystal": {"primitive_cell_Å": ["3.2354 0.0000 0.0000", "-1.6177 2.8020 0.0000", "0.0000 0.0000 5.2115"], "supercell_matrix": [[2, 4, -1], [1, -3, -1], [-4, -3, -1]], "nearest_image_Å": 12.4, "means_over_directions_in_r²SCAN": {"optical_permittivity": 4.36, "static_permittivity": 9.08, "mean_longitudinal_optical_phonon_meV": 70}, "masses_of_one_band_and_valley_in_HSE06": {"electron": {"density_of_states": 0.25, "harmonic_mean": 0.25}, "hole": {"density_of_states": 1.7, "harmonic_mean": 0.7}}}, "run_times": ["HSE06 relaxation and search for lower electronic states in our DFT code, 3 runs (140 atoms): 20 to 37 s each on one H100.", "HSE06 in our DFT code: both charges' relaxations, the points of both curves, and the searches for lower electronic states (140 atoms): 156 s on one H100.", "HSE06 relaxation of the perfect supercell, and band edges in the primitive cell, in our DFT code (140 atoms): 13 s on one H200.", "HSE06 electron–phonon couplings with the band edges in our DFT code (140 atoms): 112 s on one H100.", "DD-r²SCAN in our DFT code: both charges' relaxations, the points of both curves, and the searches for lower electronic states (140 atoms): 209 s on one H100.", "DD-r²SCAN relaxation of the perfect supercell, and band edges in the primitive cell, in our DFT code (140 atoms): 17 s on one H200.", "HISS in our DFT code: both charges' relaxations, the points of both curves, and the searches for lower electronic states (140 atoms): 202 s on one H100.", "HISS relaxation of the perfect supercell, and band edges in the primitive cell, in our DFT code (140 atoms): 26 s on one H200.", "r²SCAN in our DFT code: both charges' relaxations, the points of both curves, and the searches for lower electronic states (140 atoms): 664 s on 32 vCPUs (AMD EPYC 9755).", "r²SCAN relaxation of the perfect supercell, and band edges in the primitive cell, in our DFT code (140 atoms): 12 s on 32 vCPUs (AMD EPYC)."]}